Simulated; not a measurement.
{"formula": "Sc4CuC2Sb", "space_group": "P-6m2", "property": "Mössbauer parameters", "of": {"nucleus": "121Sb"}, "method": {"name": "r²SCAN", "program": "dft", "known_error": "In our tests its isomer shifts missed 16 measured ones by 0.5 mm/s on average, and its quadrupole couplings missed 83 measured ones of various elements, three of them Sb's, by 10% in the median."}, "notes": ["The parameters are for atoms at rest. Velocities are for the γ ray of 37.13 keV. The coupling is eQVzz, for the ground level's tabulated quadrupole moment Q of −543 mb (Stone, IAEA, INDC(NDS)-0833, 2021).", "The hyperfine field rests on the calculated magnetic order, leaves out its orbital and dipolar parts, and isn't given as a value. At Sb in Pd₂MnSb it was 15% too large (Phys. Rev. C 13, OSTI 7362589).", "The isomer shift is against InSb, from the density at the nucleus by a straight line that is fitted to the measured shifts of 16 sites. In our tests that line put InSb itself at +0.47 mm/s, and not at zero. How well it ranks similar crystals hasn't been tested.", "Spin–orbit coupling is left out, which can move the gradients at and beside Sb. In our tests it moved some heavy elements' by next to nothing, and Bi's in Bi₂Se₃ by over half.", "The gradients are those of the magnetic state, whose order, uneven filling of the orbitals or slight distortion can give a site a gradient or an asymmetry that the structure's symmetry forbids."], "caution": "The crystal's structure or ground state is in some doubt; see the notes after the results.", "structure": {"cell": {"a": 3.389, "c": 13.632}, "sites": [["Sc", "2g", 0, 0, 0.3229], ["Sc", "2h", "1/3", "2/3", 0.1462], ["Cu", "1a", 0, 0, 0], ["C", "2i", "2/3", "1/3", 0.2382], ["Sb", "1d", "1/3", "2/3", 0.5]], "relaxed_in": "r²SCAN", "starting_structure": "a calculated one from the Open Quantum Materials Database"}, "values": {"sites": {"Sb": {"isomer_shift_mm_per_s": -0.83, "quadrupole_coupling_mm_per_s": 15.8, "Vzz_1e21_V_per_m2": -36.0, "asymmetry": 0, "Vzz_axis": "along c", "contact_hyperfine_field_T": null}}}, "ground_state": {"method": "r²SCAN", "program": "dft", "energy_above_hull_meV_per_atom": 114, "magnetic_order": "ferromagnetic", "kind_of_order_is_decided_in_this_method": false}, "notes_on_the_results": {"notes": ["At Sb the calculation gives a contact hyperfine field of −0.7 T, counted as positive along the crystal's net spin moment.", "By Löwdin's projections, Sb's valence shell holds 1.70 s and 3.66 p electrons, of which the p orbital along the axis of Vzz holds 1.48 electrons, and the two across it 1.09 each on average. These counts move charge from anions to cations, so they compare only between sites with like neighbours, and to about 0.03 electron. In our tests such counts followed large changes of a gradient, but not always those of about 10%. In a few test crystals an s electron was worth about −19 mm/s of shift, and a p electron +1.", "The remaining notes are on the crystal's structure and ground state.", "The magnetic order is undecided, since a rougher run with opposed spins, which are slight within the atomic spheres, ended near or below parallel spins and wasn't followed up. DFT often gives a metal weak moments that the real one lacks, so this one's may not be real."]}, "run_times": {"this_property": ["r²SCAN single point with electric field gradients, 2 runs (8 atoms, spin-polarised): 36 s (1,805 k-points) and 2.3 min (3,456 k-points) on 16 vCPUs.", "r²SCAN single point (8 atoms, 900 k-points, spin-polarised): 2.7 min on 4 vCPUs (Intel Xeon).", "Together these used 58 vCPU-minutes."]}}